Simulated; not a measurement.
{"step": "Ta(C2H4)I4* → TaI4* + C2H4*", "face": "Al₃Ta(110)", "about": "Part of a network of reactions for the thermal atomic layer deposition of Al3Ta on itself. The slab was cut from the crystal at rev-vdW-DF2's lattice (a = 3.846, c = 8.550 Å), and is 8.1 Å thick, with its lowest 57% of atoms held and Al outermost. In rev-vdW-DF2 it had the lowest surface energy of 23 endings of 9 low-index faces that aren't polar, each in its smallest cell, at chemical potentials midway between those of the film's equilibria with its two neighbouring solids. In rev-vdW-DF2's tests of this slab with Cl, CO and an adatom, a finer k-mesh than the energies' moved an energy of adsorption by up to 0.01 eV (0.7%), a wider cell (where the site was the same) by 0.01 eV (0.6%), and more held layers by 0.04 eV (2.3%), where the percentages are of those energies' mean size.", "method": "Plane-wave PAW DFT in our DFT code. rev-vdW-DF2 made the structures and vibrations, from starts that learned potentials proposed, and r²SCAN+rVV10, optB88-vdW and RPBE are single points on those structures. optB88-vdW is close kin to rev-vdW-DF2, so their agreement shows little, and RPBE has no dispersion, so it binds large fragments too weakly. A star marks what is adsorbed. Each fragment is alone in its cell on a clean face, where a film that grows is crowded and rough. Energies are electronic, with no zero-point energy unless they say so. The slab is Al66Ta18, with its lowest 48 atoms held, in a cell of 1.40 nm² by 27.5 Å, with a dipole correction. Its k-mesh is 2×2 shifted for structures and 3×3 for energies, which are extrapolated from a Gaussian smearing of 0.2 eV. Each energy had a search for lower electronic states. rev-vdW-DF2's also tested for a magnet, and the other methods have spin only where it found one. Wavenumbers are with the slab held still, so by the reduced mass the stretch of a bond to one of its atoms is too low, by up to about half where that atom is much the lighter. Reactants and products are each at their lowest found, and apart, from runs that aren't among those timed here. Atoms count as bonded within 1.22 times the sum of their covalent radii plus 0.1 Å, and hollows of different stacking aren't told apart.", "search": "The learned potential PET-MAD began 32 scans, and refined the lowest, which it also tried at 24 other places. Another learned potential climbed from 32 copies of the lowest tops. DFT tried 3 of the lowest paths, and a lower one may exist. Moves between sites and conformers are taken to be faster than the step. One calculator jumped between all these structures, which is the likely cause of any warning on its trajectory's energy.", "known_errors": ["Against 15 barriers of small molecules on Ru, Rh, Ir and NiAl, derived from measurements (three are those of functionals that match molecular beams, one of them RPBE), the mean absolute error was 0.41 eV (46% of the mean size) in rev-vdW-DF2, 0.50 (55%) in r²SCAN+rVV10, 0.35 (39%) in optB88-vdW and 0.16 (18%) in RPBE. On average rev-vdW-DF2 put the 7 from the gas 0.56 eV (77%) too low, the 5 splittings on the surface 0.29 eV (31%) too low and the 3 recombinations 0.28 eV (22%) too high. In rev-vdW-DF2, 29 differences between them of over 0.2 eV (0.87 on average) were 58% off, and 86% had the right sign. So rev-vdW-DF2 missed our pass mark (0.2 eV and 25%, with differences under 50% off and 85% right in sign). RPBE met it. Trends between faces are barely tested. No measured case had a halogen, a precursor or a large ligand, or was on Mo or a silicide.", "In all 26 whole reactions that were checked against tabulated enthalpies (of metal halides, carbonyls and RuO₄), all four methods put the way from the gaseous precursor to the film too far uphill, by a mean 1.6 to 1.9 eV a molecule (47% to 57% of the mean size). Their spread doesn't show this error, and how it's shared among the steps is unknown.", "A random 162 steps were searched again on PET-MAD alone, about three times as hard and from another seed. In rev-vdW-DF2 its top was over 0.1 eV lower (about 14% of a typical barrier) in 24, and that much higher in 11. Only 10 of the lower ones were converged saddles that lead to the products, and those were at most 0.5 eV lower.", "As a test of the program alone, VASP made r²SCAN+rVV10 single points on the same structures for 1099 steps of smaller fragments without spin. Its barriers differed from our DFT code's by a mean 0.004 eV (0.6% of their mean size), and by at most 0.03."], "outcome": "The top is a saddle that was converged on DFT's forces, with a negative curvature along its mode. DFT relaxations from its two sides gave the structures before and after it. Those could stop at 0.05 eV/Å, so either may be a shelf and no true minimum.", "top_above_the_reactants_eV": {"rev-vdW-DF2": 0.38, "r²SCAN+rVV10": 0.41, "optB88-vdW": 0.26, "RPBE": 0.25, "range": "0.16 eV, 49% of their mean size (0.15 eV without RPBE)"}, "reaction_energy_eV": {"rev-vdW-DF2": -0.71, "r²SCAN+rVV10": -0.64, "optB88-vdW": -0.82, "RPBE": -0.98, "range": "0.34 eV, 43% of their mean size (0.18 eV without RPBE)", "signs": "agree"}, "rates": {"about": "By transition-state theory, at kT/h over the highest in free energy of the top and the two sides, with no tunnelling, diffusion or count of equivalent paths. Where two fragments meet, a constant is per site, and is to be multiplied by both coverages. The adsorbate's atoms vibrate harmonically on a rigid slab, with imaginary modes and those under 50 cm⁻¹ raised to that, which understates the entropy of what is loosely bound.", "°C": [200, 300, 400], "forward": {"rev-vdW-DF2_zero_point_change_to_the_top_eV": -0.02, "rev-vdW-DF2_prefactor_over_the_top_at_300_°C_per_s": "5.4e+12", "log10_rate_constant_per_s": {"rev-vdW-DF2": [8.8, 9.6, 10.1], "r²SCAN+rVV10": [8.5, 9.3, 9.8], "optB88-vdW": [10.2, 10.6, 11.0], "RPBE": [10.3, 10.7, 11.1], "range": [1.8, 1.4, 1.3], "range_without_RPBE": [1.7, 1.3, 1.2]}}, "backward": {"rev-vdW-DF2_zero_point_change_to_the_top_eV": 0.0, "rev-vdW-DF2_prefactor_over_the_top_at_300_°C_per_s": "1.1e+12", "log10_rate_constant_per_s": {"rev-vdW-DF2": [0.5, 2.5, 3.9], "r²SCAN+rVV10": [0.8, 2.8, 4.2], "optB88-vdW": [0.6, 2.6, 4.0], "RPBE": [-1.0, 1.3, 2.9], "range": [1.8, 1.5, 1.3], "range_without_RPBE": [0.3, 0.3, 0.3]}}}, "in_rev-vdW-DF2": {"apart": {"Ta(C2H4)I4*": "Ta to 4 Al and 1 Ta; C to 1 Al (×2); I to 2 Al; I to 1 Al (×2)", "TaI4*": "Ta to 4 Al and 1 Ta; I to 2 Al (×2); I to 1 Al (×2)", "C2H4*": "C to 1 Al (×2)"}, "along_the_path": {"before": {"eV_against_the_top_on_the_structures_mesh": -0.3, "parting_Ta1–C5_Å": 2.38, "bonded": "Ta to 4 Al and 1 Ta; C to 1 Al (×2); I to 1 Al (×2); I to 2 Al"}, "top": {"eV_against_the_top_on_the_structures_mesh": 0.0, "parting_Ta1–C5_Å": 3.39, "bonded": "Ta to 4 Al and 1 Ta; C to 1 Al (×2); I to 2 Al; I to 1 Al (×2)"}, "after": {"eV_against_the_top_on_the_structures_mesh": -0.44, "parting_Ta1–C5_Å": 4.77, "bonded": "Ta to 4 Al and 1 Ta; C to 1 Al; I to 2 Al (×2); I to 1 Al"}}, "at_the_top": {"bonds_to_the_slab_Å": {"Ta1–Al(s)": [2.76, 2.93, 3.04, 3.31], "Ta1–Ta(s)": [2.86], "C2–Al(s)": [2.02], "C5–Al(s)": [2.09], "I8–Al(s)": [2.74, 3.06], "I9–Al(s)": [2.72], "I10–Al(s)": [2.68]}, "own_bonds_Å": {"C2–C5": 1.52, "Ta1–I8": 3.04, "Ta1–I9": 2.96, "Ta1–I10": 2.95, "Ta1–I11": 2.88}, "bader_charge_e": -2.63, "bader_charges_e": {"Ta1": 0.72, "C2": -0.62, "C5": -0.6, "I8": -0.57, "I9": -0.57, "I10": -0.58, "I11": -0.46}, "work_function_eV": {"clean": 4.01, "with_it": 4.89}, "d_band_centre_of_the_bonded_atoms_when_clean_eV": 0.47, "largest_move_of_a_slab_atom_Å": 0.28, "wavenumbers_cm-1": "30i 20 35 41 51 65 70 73 90 98 100 114 116 125 129 136 160 170 372 454 515 595 909 931 983 1049 1182 1359 1366 2892 2912 2989 3085", "structure_Å": "Ta1 0.00 0.00 1.65; C2 3.93 2.01 2.10; H3 4.52 2.81 2.57; H4 4.20 1.06 2.58; C5 2.44 2.29 2.20; H6 2.21 3.37 2.15; H7 1.97 1.88 3.09; I8 -2.74 1.05 2.43; I9 2.43 -1.43 2.55; I10 -1.29 -2.41 2.75; I11 0.14 0.74 4.42; Ta(s) 0.36 -0.21 -1.19; Al(s) 1.75 -2.32 0.07; Al(s) -1.00 2.08 0.14; Al(s) -1.03 -2.40 0.09; Al(s) 1.70 1.96 0.27; Al(s) 4.50 1.95 0.16; Al(s) -3.72 1.92 0.02"}}, "run_times": ["a search for a fragment's poses with the learned potential PET-MAD (95 atoms): 677 s on 16 vCPUs (Intel Xeon).", "a search for a step's saddles with the learned potential PET-MAD (95 atoms): 921 s on 16 vCPUs (AMD EPYC).", "rev-vdW-DF2 search for a saddle and its ends in our DFT code, with the learned potential PET-MAD choosing the steps, 2 runs (95 atoms): 791 to 2,063 s each on 16 vCPUs (AMD EPYC, Intel Xeon).", "rev-vdW-DF2 relaxation of a slab in our DFT code (84 atoms): 35 s on 16 vCPUs (AMD EPYC).", "rev-vdW-DF2 single point on a slab in our DFT code, with a search for lower electronic states, 3 runs (84 to 95 atoms): 17 to 352 s each on 16 vCPUs (AMD EPYC).", "r²SCAN+rVV10 single point on a slab in our DFT code, with a search for lower electronic states, 2 runs (84 to 95 atoms): 101 to 183 s each on 16 vCPUs (AMD EPYC).", "optB88-vdW single point on a slab in our DFT code, with a search for lower electronic states, 2 runs (84 to 95 atoms): 38 to 167 s each on 16 vCPUs (AMD EPYC, Intel Xeon).", "RPBE single point on a slab in our DFT code, with a search for lower electronic states, 2 runs (84 to 95 atoms): 43 to 76 s each on 16 vCPUs (AMD EPYC, Intel Xeon).", "searches for saddles and their ends with a learned potential, and not DFT (95 atoms): 9 s on one shared H100.", "rev-vdW-DF2 force constants of an adsorbate by finite differences in our DFT code, 2 runs (95 atoms): 524 to 634 s each on 16 vCPUs (AMD EPYC)."]}